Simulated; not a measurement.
{"formula": "YNi4Pd8", "space_group": "I4/mmm", "property": "plasma frequency and Fermi velocity", "method": {"name": "r²SCAN", "program": "The DFT code and BoltzTraP2 26.3.1", "known_error": "In our tests on 28 metals, its plasma frequencies missed the measured ones by 13% in the median and were mostly too high, most of all in the magnets Fe and FeSn, at 1.7 and 2.6 times the measured."}, "notes": ["BoltzTraP2 interpolated the bands from 1740 irreducible k-points. The sums over the Fermi surface are at 300 K, without spin–orbit coupling. The plasma frequency is Drude's, unscreened. All electrons are taken to have one mean free path λ, which isn't calculated. Correlations that make electrons heavier are left out.", "These are the figures of the magnetic order that is given, and can change much with that order.", "The remaining notes are on the crystal's structure and ground state.", "r²SCAN can give a metal moments that are too large, or that the real one lacks, and can choose the wrong order."], "structure": {"cell": {"a": 8.753, "c": 4.975}, "sites": [["Y", "2a", 0, 0, 0], ["Ni", "8f", 0.25, 0.25, 0.25], ["Pd", "8i", 0.3452, 0, 0], ["Pd", "8j", 0.2815, 0.5, 0]], "relaxed_in": "r²SCAN", "starting_structure": "a calculated one from the Alexandria database"}, "values": {"plasma_frequency_eV": 3.82, "rms_fermi_velocity_1e5_m_per_s": 3.35, "resistivity_times_mean_free_path_1e-16_ohm_m2": 14.0, "lowest_plasma_frequency_eV": 3.53, "highest_plasma_frequency_eV": 4.35, "resistivity_times_mean_free_path_along_best_axis_1e-16_ohm_m2": 10.1, "resistivity_times_mean_free_path_along_worst_axis_1e-16_ohm_m2": 17.5, "spin_polarisation_of_current_percent": 25}, "ground_state": {"method": "r²SCAN", "program": "dft", "energy_above_hull_meV_per_atom": 29, "magnetic_order": "ferromagnetic"}, "notes_on_the_results": {"notes": ["The plasma frequency is 3.53 eV in the ab plane and 4.35 along c, with a root mean square of 3.82.", "The resistivity times λ is 17.5 × 10⁻¹⁶ Ω m² in the ab plane and 10.1 along c, with a harmonic mean of 14.0.", "The mean plasma frequency is 3.03 eV for the majority spin and 2.34 eV for the minority spin, which add in squares. In these sums the two spins have 0.12 and 0.61 states per eV and atom, with root-mean-square velocities of 6.51 and 2.24 × 10⁵ m/s. With one relaxation time, the current's spin polarisation is 25%, in favour of the majority spin."]}, "run_times": {"this_property": ["r²SCAN single point with band energies, 16 runs (13 atoms, 500 k-points, spin-polarised): from 22 s (bands at 51 k-points) to 63 s (bands at 320 k-points) on 16 vCPUs (AMD EPYC), summing to 12 min.", "BoltzTraP2, band interpolation and Boltzmann transport, 5 runs (13 atoms, 18 bands): from 8 s (51 irreducible k-points) to 36 s (1,740 irreducible k-points) on 4 vCPUs (AMD EPYC), summing to 83 s.", "Together these used 3.3 vCPU-hours."]}}